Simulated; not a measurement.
{"formula": "Mn3Co", "space_group": "I4/mmm", "property": "surface energy and work function", "of": {"face": "(1 0 1)", "terminations": ["Mn, with Mn at 0.50 Å, Mn at 0.96 Å and Co at 1.45 Å beneath it as cut", "Mn, with Mn at 0.46 Å and Co at 0.95 Å beneath it as cut"]}, "method": {"name": "r²SCAN on a slab", "program": "dft", "known_error": "In our r²SCAN tests on four faces of Fe and Ni, work functions were 0.25 to 1.0 eV too low, and Fe's mean surface energy matched measurement; other magnets' are untested."}, "notes": ["The slab was started in the crystal's magnetic order, and no other was tried at the face.", "The surface stress is rough: in our test on one face of a metal, it went from 0.8 to 1.9 N/m with the mesh and the thickness.", "The moments are sizes, for each element's outermost atoms, however deep those lie. Each is within a sphere whose radius is about 0.4 of its atom's shortest bond, so a change in that bond at the face changes the value by that alone.", "The cut breaks 37.1 Mn–Mn (2.53 to 2.85 Å) and 29.7 Mn–Co (2.56 to 2.86 Å) bonds per nm², for the two new faces together.", "The slab's two sides differ, so its energy and stress are their means, and any pair of numbers is in the order of the terminations.", "The slab is bare and stoichiometric. A learned potential (PET-OMat) chose its cut and starting positions, from which r²SCAN relaxed it, with its middle held. A reconstruction may have been missed, and no other thickness was tried.", "The remaining notes are on the crystal's structure and ground state.", "r²SCAN puts the magnetic metals Cr, Fe and Co too low in energy beside many of their compounds, so one that has been made can seem unstable, most of all where that element is among its competing phases.", "r²SCAN can give a metal moments that are too large, or that the real one lacks, and can choose the wrong order.", "r²SCAN's large moments on Mn made several metals' volumes over 5% too large in our tests."], "caution": "The crystal's structure or ground state is in some doubt; see the notes after the results.", "values": {"mean_surface_energy_J_per_m2": 2.2, "work_function_eV": [3.85, 3.9], "mean_tensile_surface_stress_averaged_over_directions_N_per_m": 1.7, "outer_atoms_move_out_from_slab_middle_A": [{"Mn": -0.1}, {"Mn": -0.06}], "moment_within_spheres_of_topmost_atoms_μB": [{"Mn": 3.89, "Co": 1.42}, {"Mn": 4.06, "Co": 1.69}], "their_moment_within_spheres_in_the_crystal_μB": [{"Mn": 3.49, "Co": 1.6}, {"Mn": 3.51, "Co": 1.6}]}, "structure": {"cell": {"a": 4.038, "c": 12.724}, "sites": [["Mn", "4c", 0, 0.5, 0], ["Mn", "4d", 0, 0.5, 0.25], ["Mn", "4e", 0, 0, 0.1302], ["Co", "4e", 0, 0, 0.3769]], "relaxed_in": "r²SCAN", "starting_structure": "a calculated one from the Alexandria database", "slab": {"atoms": 32, "thickness_A": 15.4, "surface_cell": {"a": 4.04, "b": 6.97, "gamma": 106.8}}}, "ground_state": {"method": "r²SCAN", "program": "dft", "energy_above_hull_meV_per_atom": 71, "magnetic_order": "ferrimagnetic"}, "notes_on_the_results": {"notes": ["Another cut of this face gives 2.18 J/m².", "Another cut of this face gives 2.16 J/m², as the mean of its two sides.", "The remaining notes are on the crystal's structure and ground state.", "The crystal's relaxation moved far from the starting structure.", "Another structure of this formula, one from the Materials Project in space group Cmcm, lies 7 meV per atom below the crystal."]}, "run_times": {"this_property": ["The learned potential PET-OMat, first guess at the structure, which DFT may not use (8 atoms): 9 s on 4 vCPUs (Intel Xeon).", "The learned potential PET-OMat, screening and relaxations of candidate slabs, 3 runs (at most 96 atoms): from 26 s (1 face) to 98 s (14 faces) on 16 vCPUs, summing to 2.8 min.", "r²SCAN relaxation in a fixed cell, 6 runs (spin-polarised, cell with vacuum): from 49 s (16 atoms, 81 k-points, 5 steps) to 8.1 min (64 atoms, 27 k-points, 10 steps) on 16 vCPUs (Intel Xeon), summing to 28 min.", "r²SCAN single point, 10 runs (spin-polarised): from 50 s (16 atoms, 196 k-points, cell with vacuum) to 6.6 min (64 atoms, 70 k-points, cell with vacuum) on 16 vCPUs (Intel Xeon), summing to 30 min.", "Together these used 16 vCPU-hours.", "These runs were for 6 cuts of its faces together."]}}